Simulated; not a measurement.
{"formula": "Cs2ZnCoO4", "space_group": "Fddd", "property": "relaxed structure and formation energy", "method": {"name": "r²SCAN+U (U = 2.3 eV on Co)", "program": "dft", "known_error": "On oxides and halides with a U in our tests, it missed measured formation enthalpies by 0.03 eV per atom and volumes by 1% on average. Its competing phases and elements may have used any of our builds. Put on one zero, their energies agreed within 0.13 meV per atom in nine of ten, but about one magnetic run in fifty ended in another state."}, "notes": ["A learned potential took the relaxation's first steps, and DFT finished it. No distortion of lower symmetry was looked for, except any that an order of spins or orbitals brings, so the crystal may be unstable against one.", "The hull is built from a list of measured and predicted phases of these elements, in the same method. Most of those were relaxed by a learned potential and then loosely by DFT, which in a few left the potential's cell as it was.", "The energies of the metals with a U, and of O₂, F₂ and Cl₂, each have a shift that is fitted to measured formation enthalpies.", "The formation energy is relative to bcc Cs, hcp Zn, Co's fitted energy and O₂'s fitted energy.", "Our list of phases has no other structure of this formula, so none was compared.", "Its gap is called direct or indirect in the zone of the magnetic cell, which is twice as large as the crystal's primitive cell and folds its bands.", "In our tests on oxides, the gap in r²SCAN with a U missed measured ones by 0.5 eV on average, and was about as often too wide as too narrow.", "r²SCAN+U can choose the wrong magnetic order, or give one to a crystal that really has none."], "values": {"formation_energy_eV_per_atom": -1.361, "energy_above_hull_meV_per_atom": 114, "band_gap_eV": 1.71, "gap_is_direct": false, "least_direct_gap_eV": 1.74, "density_g_per_cm3": 4.54, "volume_Å3_per_atom": 20.76, "magnetic_order": "antiferromagnetic", "kind_of_order_is_decided_in_this_method": false, "net_moment_μB_per_formula_unit": 0.0, "dimensions_of_bonding": 3, "is_polar": false, "nearest_neighbours_Å": {"Co–O": 1.82, "Zn–O": 1.96, "Cs–O": 3.23}, "neighbours": {"Cs": "8 O at 3.23 to 3.39 Å", "Zn": "4 O at 1.96 Å and 2 Co at 2.51 Å [ZnO₄ tetrahedron, angles 92 to 121°]", "Co": "4 O at 1.82 Å and 2 Zn at 2.51 Å [CoO₄ tetrahedron, angles 101 to 116°]", "O": "1 Co at 1.82 Å, 1 Zn at 1.96 Å (Co–O–Zn 83°) and 4 Cs at 3.23 to 3.39 Å"}, "shortest_distances_of_other_pairs_Å": {"Cs–Zn": 3.7, "Cs–Co": 3.7, "Cs–Cs": 3.92}, "lowest_mixture_of_other_formulas": [{"formula": "Cs2CoO3", "space_group": "Cmce", "share_of_atoms": 0.75, "formation_energy_eV_per_atom": -1.397, "structure_is_from": "the Materials Project"}, {"formula": "ZnO", "space_group": "P6_3mc", "share_of_atoms": 0.25, "formation_energy_eV_per_atom": -1.71, "structure_is_from": "the Materials Project"}], "energy_above_that_mixture_meV_per_atom": 114}, "structure": {"origin_choice": 2, "cell": {"a": 5.029, "b": 12.273, "c": 21.525}, "sites": [["Cs", "16g", 0.125, 0.125, 0.2988], ["Zn", "8a", 0.125, 0.125, 0.125], ["Co", "8b", 0.125, 0.125, 0.625], ["O", "32h", 0.1037, 0.2917, 0.8303]], "relaxed_in": "r²SCAN+U (U = 2.3 eV on Co)", "before_relaxation": {"source": "a calculated one from the Alexandria database", "space_group": "Fddd", "origin_choice": 2, "cell": {"a": 5.067, "b": 12.522, "c": 22.007}, "sites": [["Cs", "16g", 0.125, 0.125, 0.2987], ["Zn", "8a", 0.125, 0.125, 0.125], ["Co", "8b", 0.125, 0.125, 0.625], ["O", "32h", 0.101, 0.2917, 0.8307]]}}, "notes_on_the_results": {"notes": ["Through its 4 O, Zn shares edges with 2 Co. Through its 4 O, Co shares edges with 2 Zn. That count leaves out Cs.", "Occupations of the d shells' natural orbitals, out of 1 for each spin, with U = 2.3 eV on Co: Co, majority 1.00 × 2, 0.99 × 3 and minority 0.48, 0.47, 0.41, 0.35, 0.24."]}, "run_times": {"relaxation_and_ground_state": ["The learned potential PET-OMat, first guess at the structure, which DFT may not use (16 atoms): 10 s on 4 vCPUs (AMD EPYC).", "r²SCAN+U single point, 7 runs (16 atoms): from 15 s (45 k-points, light settings) to 39 s (45 k-points, spin-polarised, light settings) on 4 vCPUs (Intel Xeon), summing to 2.8 min.", "r²SCAN+U single point, 7 runs (spin-polarised): from 14 s (16 atoms, 162 k-points) to 96 s (32 atoms, 80 k-points) on 16 vCPUs (Intel Xeon), summing to 4.1 min.", "r²SCAN+U relaxation, 4 runs: from 13 s (16 atoms, 45 k-points, 6 steps) to 27 s (32 atoms, 16 k-points, spin-polarised, 4 steps) on 16 vCPUs (Intel Xeon), summing to 77 s.", "r²SCAN+U single point with band energies, 3 runs (32 atoms, 80 k-points, spin-polarised): from 44 s (bands at 15 k-points) to 1.8 min (bands at 23 k-points) on 16 vCPUs (Intel Xeon), summing to 3.8 min.", "Together these used 2.7 vCPU-hours."]}}